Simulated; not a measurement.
{"formula": "KTcO4", "space_group": "I4_1/a", "property": "surface energy and band edges", "of": {"face": "(1 0 1)", "termination": "K, with O at 0.27 Å beneath it as cut"}, "method": {"name": "r²SCAN on a slab, with HSE06 for the band edges that are marked so", "program": "dft", "known_error": "In our tests on ten faces, ionisation energies were on average 0.4 eV off in HSE06 and 0.8 in r²SCAN, and up to 1.1 and 1.7 too low (MgO), and seven faces' affinities 0.3 and 0.4 eV off on average, and up to 0.9 and 1.2; the surface energy is untested."}, "notes": ["The cut breaks 15.3 K–O (2.78 to 2.85 Å) bonds per nm², for the two new faces together.", "The slab is bare and stoichiometric. A learned potential (PET-OMat) chose its cut and starting positions, from which r²SCAN relaxed it, with its middle held. A reconstruction may have been missed.", "The remaining notes are on the crystal's structure and ground state.", "The gap in r²SCAN is typically 20 to 30% too narrow, by our tests."], "caution": "The crystal's structure or ground state is in some doubt; see the notes after the results.", "structure": {"origin_choice": 2, "cell": {"a": 5.657, "c": 12.62}, "sites": [["K", "4a", 0, 0.25, 0.125], ["Tc", "4b", 0, 0.25, 0.625], ["O", "16f", 0.1198, 0.0314, 0.7024]], "relaxed_in": "r²SCAN", "starting_structure": "a calculated one from the Materials Project", "slab": {"atoms": 36, "thickness_A": 15.5, "surface_cell": {"a": 5.66, "b": 7.47, "gamma": 112.2}}}, "values": {"surface_energy_J_per_m2": 0.22, "ionisation_energy_eV": 6.94, "electron_affinity_eV": 3.22, "ionisation_energy_hse06_eV": 7.71, "electron_affinity_hse06_eV": 2.94, "gap_at_face_eV": 3.73, "tensile_surface_stress_averaged_over_directions_N_per_m": 0.0, "outer_atoms_move_out_from_slab_middle_A": {"K": -0.23}}, "ground_state": {"method": "r²SCAN", "program": "dft", "energy_above_hull_meV_per_atom": 0, "magnetic_order": "none"}, "notes_on_the_results": {"notes": ["Another cut of this face gives 0.28 J/m².", "The remaining notes are on the crystal's structure and ground state.", "Learned potentials relaxed some other structures of this formula and put them higher, and DFT didn't calculate them, so one may still be lower."]}, "run_times": {"this_property": ["The learned potential PET-OMat, first guess at the structure, which DFT may not use (12 atoms): 10 s on 4 vCPUs (AMD EPYC).", "The learned potential PET-OMat, screening and relaxations of candidate slabs, 3 runs (at most 128 atoms): from 95 s (1 face) to 10 min (14 faces) on 16 vCPUs, summing to 13 min.", "r²SCAN relaxation in a fixed cell, 2 runs (24 atoms, 9 k-points, cell with vacuum): 28 s (6 steps) and 34 s (5 steps) on 4 vCPUs (Intel Xeon).", "r²SCAN relaxation in a fixed cell, 6 runs (9 k-points, cell with vacuum): from 10 s (24 atoms, 5 steps) to 28 s (60 atoms, 4 steps) on 16 vCPUs (Intel Xeon), summing to 1.8 min.", "r²SCAN single point, 9 runs: from 4 s (12 atoms, 4×4×4 k-mesh) to 25 s (24 atoms, 16 k-points, cell with vacuum) on 4 vCPUs, summing to 2.2 min.", "r²SCAN single point, 6 runs (cell with vacuum): from 11 s (24 atoms, 12 k-points) to 19 s (36 atoms, 12 k-points) on 16 vCPUs (Intel Xeon), summing to 90 s.", "r²SCAN single point with band energies, 4 runs (cell with vacuum): from 30 s (36 atoms, 16 k-points, bands at 38 k-points) to 39 s (36 atoms, 12 k-points, bands at 29 k-points) on 16 vCPUs (Intel Xeon), summing to 2.2 min.", "r²SCAN single point with band energies (12 atoms, 32 k-points, bands at 1 k-point): 4 s on 4 vCPUs (Intel Xeon).", "HSE06 single point, 5 runs: from 9 s (12 atoms, 32 k-points) to 38 s (24 atoms, 6 k-points, cell with vacuum) on 16 vCPUs, summing to 2.1 min.", "Together these used 5.8 vCPU-hours.", "These runs were for 4 cuts of its faces together."]}}